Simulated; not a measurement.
{"reaction": "HfCl4 + H2O → HfCl3(OH) + HCl", "what": "Exchange of Cl in hafnium tetrachloride with H2O, in the gas", "ligands": {"OH": "hydroxo"}, "about": "Each species is calculated as one uncharged molecule in vacuum, in its lowest form found, whatever its form in a real solid, liquid or vapour. Molecules are chosen to fill series, and some have never been made.", "series": ["Exchange of Cl in MCl4 with H2O, in the gas", "Exchange of X in HfX4 with H2O, in the gas", "Exchange of Cl in HfCl4 with a co-reactant, in the gas"], "method": {"program": "The DFT code, in Gaussian basis sets, with all electrons and scalar relativity (X2C).", "structures": "Shapes, conformers and spins were searched with the learned potential OrbMol-v2. The lowest few of each spin were then relaxed in PBE0-D3(BJ), which also gave the harmonic vibrations. That used x2c-TZVPPall on C and H, and the energies' basis on other atoms.", "energies": "Single points on those structures, each with a search for lower electronic states, in x2c-TZVPPall (quadruple zeta from K on) with added diffuse functions, and with no counterpoise correction. Open shells are unrestricted, and so is a singlet where that lowers it. Each species has the spin that is lowest in ωB97M-V, which is the main method. ωB97M(2) is a double hybrid.", "CCSD(T)": "On restricted Hartree–Fock orbitals, in x2c-TZVPPall, plus MP2's change on going to x2c-QZVPPall with added diffuse functions. Hf to Hg instead have cc-pwCVTZ-PP and cc-pwCVQZ-PP, with core potentials. The valence is correlated, with any shells just under it, and the rest is frozen. It isn't extrapolated to a complete basis.", "thermal_terms": "An ideal gas at 1 bar, of rigid rotors with PBE0-D3(BJ)'s unscaled harmonic vibrations. The entropy of modes under about 100 cm⁻¹ is damped by Grimme's formula. Only one conformer counts, so entropies and free energies of floppy molecules are rough. All the methods share these terms, and the spin–orbit shift.", "charges_and_bond_orders": "Intrinsic charges and spin populations come from the DFT code's own form of intrinsic atomic orbitals, and bond orders are Wiberg–Mayer indices in similar orbitals.", "spin_orbit_coupling": "Its shift is that of self-consistent two-component PBE0, in a triple-zeta basis with spin–orbit core potentials on heavy atoms. A light degenerate radical has its first-order lowering instead, and a free F, Cl or Br atom has its hydride's shift plus that lowering (an atom's from the DFT code's built-in PBE atom)."}, "check_against_measurements": "This reaction counts as unchecked, as the check had too few cases like it. On 30 measured exchange enthalpies (nearly all the mean, per ligand, of replacing all of a centre's halides, methyls or hydrides with HF or water), ωB97M-V is off by a mean of 5 kJ/mol (11%), and passes the marks that were set beforehand.", "check_of_the_search": "Of 139 random reactions that were searched again, with 2.5 times the effort and other random starts, 0 of 263 species and 2 of 32 saddles came out over 4 kJ/mol lower. The largest fall in a barrier was 41 kJ/mol (13%). The reaction enthalpies moved by a mean of 0.1 kJ/mol (0.04%). That leaves out 1 whose repeat hadn't ended.", "products_less_reactants": {"enthalpy_at_298_K_kJ_per_mol": {"ωB97M-V": 9.2, "PBE0-D3(BJ)": 16.1, "r²SCAN-D4": 12.7, "ωB97M(2)": 11.0, "CCSD(T)": 6.7}, "agreement": "The 5 values agree on its sign. They span 9 kJ/mol, or 103% of ωB97M-V's.", "its_parts_kJ_per_mol": {"ωB97M-V electronic energy": 18.1, "spin–orbit shift": 0.1, "PBE0-D3(BJ) zero-point energy": -9.9, "heating to 298 K": 0.8}, "PBE0-D3(BJ)_entropy_at_298_K_J_per_mol_K": 18, "ωB97M-V_Gibbs_energy_at_1_bar_kJ_per_mol": {"298 K": 4, "500 K": -1, "700 K": -6}, "D3(BJ)_dispersion's_part_of_PBE0's_value_kJ_per_mol": 2.3}, "barrier": {"path": "One step, in the reactant's spin, in which one molecule of the co-reactant binds to the centre, and passes a hydrogen to the leaving ligand's donor atom. No other mechanism was searched, and one may be faster. Any complex of the two reactants isn't calculated here. Where a Lewis acid meets a base such as NH3 or H2O, the barrier from their complex can be higher by 100 kJ/mol or more.", "search": "It's the lowest found in 16 tries with the learned potential OrbMol-v2, refined in PBE0-D3(BJ). It was followed downhill to both sides in PBE0-D3(BJ) too.", "check_against_measurements": "This kind of step is unchecked, as the check had no such case. A check on 9 measured activation energies (of β-hydride elimination from alkyls of B, Al and Ga, and of the decay of SiH4, Si2H6 and GeH4) missed its marks, as only 5 gave a saddle in PBE0. With ωB97M-V added for such saddles, 9 of the same cases give one, and ωB97M-V is off by a mean of 10 kJ/mol (6.3%), and most on Si2H6, whose saddle lies under its products. Its changes between like molecules are 83% off, and too few are clear for a verdict.", "from_the_separate_reactants_to_the_saddle_without_tunnelling": {"enthalpy_at_298_K_kJ_per_mol": {"ωB97M-V": 12.3, "PBE0-D3(BJ)": 11.7, "r²SCAN-D4": 5.5, "ωB97M(2)": 14.7, "CCSD(T)": 14.3}, "agreement": "The 5 values agree on its sign. They span 9 kJ/mol, or 75% of ωB97M-V's.", "its_parts_kJ_per_mol": {"ωB97M-V electronic energy": 23.3, "spin–orbit shift": 0.3, "PBE0-D3(BJ) zero-point energy": -7.0, "heating to 298 K": -4.3}, "PBE0-D3(BJ)_entropy_at_298_K_J_per_mol_K": -131, "ωB97M-V_Gibbs_energy_at_1_bar_kJ_per_mol": {"298 K": 51, "500 K": 78, "700 K": 105}, "D3(BJ)_dispersion's_part_of_PBE0's_value_kJ_per_mol": -7.5}, "saddle_in_PBE0-D3(BJ)": {"imaginary_wavenumber_cm⁻¹": 430, "breaking": [{"bond": "O–H", "length_Å": 1.391, "order": 0.25}, {"bond": "Hf–Cl", "length_Å": 2.781, "order": 0.31}], "forming": [{"bond": "Cl–H", "length_Å": 1.416, "order": 0.62}, {"bond": "Hf–O", "length_Å": 2.01, "order": 0.73}], "moving_hydrogen's_intrinsic_charge_e": 0.29, "centre's_intrinsic_charge_e": 1.32, "atoms_Å": "Hf 0.000 0.000 0.000; Cl 0.930 -2.337 1.186; Cl -0.276 1.665 -1.591; Cl 0.809 1.190 1.814; Cl -2.165 -0.776 0.270; O 1.287 -1.070 -1.113; H 1.401 -2.030 -0.113; H 1.673 -0.974 -1.983"}}, "rates": {"method": "Transition-state theory for this one path, with no tunnelling or recrossing, for a free precursor molecule in 100 Pa of the co-reactant. It's capped where the step or its reverse would outrun the collisions of hard spheres 5 Å across. Where the two bind by over about 90 kJ/mol, most of the precursor can be held as their complex, and reacts more slowly than this. It's the forward rate alone, in the high-pressure limit, so a small molecule at a reactor's pressure can be far slower, and a surface far faster. The rates aren't checked against measurements, and an error of 10 kJ/mol changes one 8-fold at 300 °C. The methods share their entropies, whose error can be tenfold too, and isn't in the spread.", "200 °C": {"log10_of_the_rate_per_s": {"ωB97M-V": 1.7, "PBE0-D3(BJ)": 1.8, "r²SCAN-D4": 2.5, "ωB97M(2)": 1.5, "CCSD(T)": 1.5}, "spread_across_methods_in_powers_of_ten": 1.0, "in_ωB97M-V": {"set_by": "the saddle", "ΔH_kJ_per_mol": 13, "log10_of_the_prefactor_of_exp(−ΔH/RT)_per_s": 3.2}}, "300 °C": {"log10_of_the_rate_per_s": {"ωB97M-V": 2.1, "PBE0-D3(BJ)": 2.1, "r²SCAN-D4": 2.7, "ωB97M(2)": 1.8, "CCSD(T)": 1.9}, "spread_across_methods_in_powers_of_ten": 0.8, "in_ωB97M-V": {"set_by": "the saddle", "ΔH_kJ_per_mol": 14, "log10_of_the_prefactor_of_exp(−ΔH/RT)_per_s": 3.3}}, "400 °C": {"log10_of_the_rate_per_s": {"ωB97M-V": 2.3, "PBE0-D3(BJ)": 2.4, "r²SCAN-D4": 2.8, "ωB97M(2)": 2.1, "CCSD(T)": 2.1}, "spread_across_methods_in_powers_of_ten": 0.7, "in_ωB97M-V": {"set_by": "the saddle", "ΔH_kJ_per_mol": 15, "log10_of_the_prefactor_of_exp(−ΔH/RT)_per_s": 3.5}}}, "species": [{"species": "HfCl4", "name": "hafnium tetrachloride", "formula": "Cl4Hf", "spin": "singlet", "starts_relaxed": {"by the learned potential": 16, "by DFT, until clearly higher": 3}, "in_PBE0-D3(BJ)": {"bonds_to_the_centre": [{"ligand": "Cl", "count": 4, "distances_Å": {"Hf–Cl": 2.302}, "bond_order": 1.08, "relaxed_force_constant_N_per_m": 263, "ligand's_intrinsic_charge_e": -0.31}], "angles_degrees": {"Cl–Hf–Cl": [109, 110]}, "centre's_charge_e": {"intrinsic": 1.23, "Bader": 2.42}, "dipole_moment_D": 0.0, "highest_filled_level_eV": -9.7, "orbital_gap_eV": 7.6, "zero_point_energy_kJ_per_mol": 12.5, "entropy_at_298_K_J_per_mol_K": 368, "strongest_harmonic_infrared_bands_[cm⁻¹,km/mol]": [[103, 8], [397, 250]], "atoms_Å": "Hf 0.000 0.000 0.000; Cl 0.549 -2.233 0.125; Cl 0.094 0.694 -2.193; Cl 1.488 1.227 1.257; Cl -2.131 0.312 0.813"}}, {"species": "H2O", "name": "water", "formula": "H2O", "smiles": "O", "spin": "singlet"}, {"species": "HfCl3(OH)", "name": "trichloro(hydroxo)hafnium", "formula": "HCl3HfO", "spin": "singlet", "starts_relaxed": {"by the learned potential": 24, "by DFT, until clearly higher": 3}, "in_PBE0-D3(BJ)": {"bonds_to_the_centre": [{"ligand": "Cl", "count": 3, "distances_Å": {"Hf–Cl": 2.321}, "bond_order": 1.02, "relaxed_force_constant_N_per_m": 248, "ligand's_intrinsic_charge_e": -0.35}, {"ligand": "OH", "count": 1, "distances_Å": {"Hf–O": 1.87}, "bond_order": 1.14, "relaxed_force_constant_N_per_m": 495, "ligand's_intrinsic_charge_e": -0.3}], "angles_degrees": {"Cl–Hf–Cl": [110], "Cl–Hf–O": [109]}, "centre's_charge_e": {"intrinsic": 1.35, "Bader": 2.52}, "dipole_moment_D": 2.77, "highest_filled_level_eV": -9.31, "orbital_gap_eV": 7.9, "zero_point_energy_kJ_per_mol": 41.4, "entropy_at_298_K_J_per_mol_K": 388, "strongest_harmonic_infrared_bands_[cm⁻¹,km/mol]": [[148, 19], [202, 295], [387, 170], [747, 133], [4019, 358]], "atoms_Å": "Hf 0.000 0.000 0.000; Cl 0.338 -1.470 -1.764; Cl 0.078 2.184 -0.780; Cl -2.062 -0.416 0.981; O 1.346 -0.246 1.275; H 2.031 -0.372 1.922"}}, {"species": "HCl", "name": "hydrogen chloride", "formula": "HCl", "smiles": "Cl", "spin": "singlet"}], "run_times": ["search over shapes, conformers and spins, with the learned potential OrbMol-v2, 4 runs (2 to 6 atoms): 9 to 20 s each on 4 vCPUs (AMD EPYC).", "PBE0-D3(BJ) relaxations and vibrations, in the DFT code, 4 runs (2 to 6 atoms): 4 to 348 s each on 4 vCPUs (AMD EPYC).", "single points in four functionals, with PBE0's charges and bond orders, in the DFT code, 4 runs (2 to 6 atoms): 8 to 71 s each on 4 vCPUs (AMD EPYC).", "PBE0 single points without and with spin–orbit coupling, in the DFT code, 5 runs (2 to 8 atoms): 3 to 13 s each on 4 vCPUs (AMD EPYC).", "CCSD(T) in a triple-zeta basis, and MP2 in a quadruple-zeta one, in the DFT code, 3 runs (5 to 8 atoms): 23 to 76 s each on 16 vCPUs (AMD EPYC).", "CCSD(T) in a triple-zeta basis, and MP2 in a quadruple-zeta one, in the DFT code, 2 runs (2 to 3 atoms): 3 s each on 4 vCPUs (AMD EPYC).", "search for the saddle point, with the learned potential OrbMol-v2 (8 atoms): 81 s on 4 vCPUs (AMD EPYC).", "PBE0-D3(BJ) saddle search and vibrations, in the DFT code (8 atoms): 303 s on 8 vCPUs (AMD EPYC).", "single points in four functionals, with PBE0's charges and bond orders, in the DFT code (8 atoms): 49 s on 8 vCPUs (AMD EPYC)."]}